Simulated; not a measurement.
{"formula": "Fr3KPo2", "space_group": "P-4m2", "property": "refractive index and optical absorption", "method": {"name": "r²SCAN with spin–orbit coupling, by independent particles, with the shift that would give HSE06's gap without the coupling, and without excitons, local fields or phonons", "program": "dft", "known_error": "In our tests it missed 15 measured gaps of compounds of Tl, Pb or Bi by 0.4 eV on average, mostly too low, and eight refractive indices were 4% too high."}, "notes": ["Each transition is smeared by 0.1 eV, which limits how well an onset is placed.", "The remaining notes are on the crystal's structure and ground state.", "Nearly all the compounds of Fr and Po from which the hull is built are copies of like elements' compounds, so a missing competing phase is likelier than usual.", "Without spin–orbit coupling, the gap in r²SCAN+rVV10 of a compound of Pb, Bi or Po can be far wider than the real one, as it is in PbTe and Bi₂Te₃.", "With spin–orbit coupling a gap in r²SCAN+rVV10 is usually too narrow, so it needn't be nearer the real one than the gap without."], "caution": "Some of these results are doubtful; see the notes after them.", "structure": {"cell": {"a": 6.369, "c": 8.992}, "sites": [["Fr", "1a", 0, 0, 0], ["Fr", "1b", 0.5, 0.5, 0], ["Fr", "1c", 0.5, 0.5, 0.5], ["K", "1d", 0, 0, 0.5], ["Po", "2g", 0, 0.5, 0.2625]], "relaxed_in": "r²SCAN+rVV10", "starting_structure": "a guess, made by putting other elements into another crystal's structure, with its cell estimated from like compounds, by learned potentials and a fit to DFT's volumes"}, "values": {"refractive_index_at_long_wavelengths": 2.1, "electronic_permittivity": 4.42, "refractive_index_at_589_nm": 2.38, "refractive_index_at_589_nm_by_polarisation": {"across c": 2.38, "along c": 2.39}, "birefringence_at_long_wavelengths": 0.003, "birefringence_at_589_nm": 0.004, "abbe_number": null, "onset_of_direct_absorption_at_1_per_μm_eV": 1.69, "onset_above_band_gap_eV": 0.38, "onset_of_direct_absorption_at_10_per_μm_eV": 2.65, "direct_absorption_at_589_nm_per_μm": 5.7, "efficiency_of_an_ideal_solar_cell_0.5_μm_thick_by_direct_absorption_percent": 21.7}, "ground_state": {"method": "r²SCAN+rVV10", "program": "dft", "energy_above_hull_meV_per_atom": 68, "magnetic_order": "none"}, "notes_on_the_results": {"notes": ["Every transition is moved up by 0.28 eV, which without the coupling would make the least direct gap 1.79 eV, as in HSE06. The coupling narrows r²SCAN's least direct gap by 0.45 eV, to 1.05 eV, which the shift makes 1.34 eV. It narrows r²SCAN's band gap by 0.33 eV, and the same change turns the 1.64 eV in HSE06 into 1.31 eV.", "Direct absorption that is under 1 per μm, but can still matter in a thick piece, begins at the least direct gap of 1.34 eV.", "Up to 8 eV, the mean ε₂, smoothed by 0.1 eV, has 5 peaks, of which the lowest in energy and the most prominent are 4.4 at 3.2 eV, 4.7 at 4.0 eV, 4.0 at 4.8 eV and 3.4 at 5.9 eV.", "Light of 589 nm lies above the direct gap, so the index there is the real part of a complex one, which we haven't tested and which can change fast with the wavelength. The mean index rises by 0.0286 from 656 to 486 nm, for an Abbe number of 48.4, which doesn't count, since the crystal absorbs at or near those wavelengths.", "Sunlight (AM1.5G) offers 35.6 mA/cm² above the band gap of 1.31 eV, of which a film 500 nm thick on a mirror, with no reflection at its front, absorbs 23.5. With only the radiative loss of a perfect absorber with that gap, a film's efficiency would be 21.7%.", "Without the coupling, by the same functional and shift, absorption would reach 1 per μm at 2.20 eV, which is 0.56 eV above its band gap of 1.64 eV; at 589 nm the absorption would be 0.07 per μm and the index 2.31; a film's efficiency would be 13.8%."]}, "run_times": {"this_property": ["r²SCAN single point, 2 runs (6 atoms): 14 s (36 k-points) and 28 s (96 k-points) on 4 vCPUs (Intel Xeon).", "r²SCAN single point with band energies, 2 runs (6 atoms, 36 k-points): 24 s (bands at 13 k-points) and 55 s (bands at 42 k-points) on 4 vCPUs (Intel Xeon).", "HSE06 single point with band energies (6 atoms, 75 k-points, bands at 5 k-points): 41 s on 32 vCPUs (Intel Xeon).", "r²SCAN+SOC single point with band energies (6 atoms, 36 k-points, with a search for the band edges over many further k-points): 4.2 min on 16 vCPUs (Intel Xeon).", "r²SCAN+SOC single point with independent-particle optics (6 atoms, 64 k-points, 4,096-point k-mesh for the optics, 116 empty bands): 32 min on 32 vCPUs (Intel Xeon).", "r²SCAN single point with independent-particle optics (6 atoms, 64 k-points, 4,096-point k-mesh for the optics, 58 empty bands): 9.3 min on 16 vCPUs (Intel Xeon).", "r²SCAN single point with independent-particle optics (6 atoms, 54 k-points, 58 empty bands, k·p interpolation between the k-points): 7.4 min on 4 vCPUs (Intel Xeon).", "Together these used 22 vCPU-hours."]}}